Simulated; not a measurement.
{"formula": "Sr2NbN3", "space_group": "C2/c", "property": "electric field gradients and quadrupole couplings", "method": {"name": "r²SCAN", "program": "dft", "known_error": "In our tests on 74 crystals, 83 quadrupole couplings of various elements lay typically 10% from the measured ones, and within 25% four times in five, though small ones can be far off."}, "notes": ["The gradients are for atoms at rest. Vzz is the tensor's principal value of largest size. A coupling is the size of eQVzz/h, for the isotope's tabulated quadrupole moment Q (Stone, IAEA, INDC(NDS)-0833, 2021). A site's number counts its element's sites in the structure's order.", "The remaining notes are on the crystal's structure and ground state.", "A crystal with this formula and space group has been made, but this one began from another, predicted structure, and needn't have the same arrangement of atoms.", "The gap in r²SCAN is typically 20 to 30% too narrow, by our tests."], "values": {"sites": {"Sr": {"Vzz_1e21_V_per_m2": -8.84, "asymmetry": 0.62, "isotope": "87Sr", "quadrupole_coupling_size_MHz": 65.2, "highest_NQR_line_MHz": 10.5}, "Nb": {"Vzz_1e21_V_per_m2": 9.36, "asymmetry": 0.05, "Vzz_axis": "at 90° to its shortest bond (to N)", "isotope": "93Nb", "quadrupole_coupling_size_MHz": 72.4, "highest_NQR_line_MHz": 12.1}, "N1": {"Vzz_1e21_V_per_m2": 1.43, "asymmetry": 0.75, "isotope": "14N", "quadrupole_coupling_size_MHz": 0.707, "highest_NQR_line_MHz": 0.662}, "N2": {"Vzz_1e21_V_per_m2": 1.21, "asymmetry": 0.42, "isotope": "14N", "quadrupole_coupling_size_MHz": 0.596, "highest_NQR_line_MHz": 0.51}}}, "structure": {"cell": {"a": 10.952, "b": 7.151, "c": 6.055, "beta": 117.73}, "sites": [["Sr", "8f", 0.1673, 0.0908, 0.0791], ["Nb", "4e", 0, 0.4233, 0.25], ["N", "4e", 0, 0.1523, 0.25], ["N", "8f", 0.134, 0.4426, 0.0589]], "relaxed_in": "r²SCAN", "starting_structure": "a guess, made by putting other elements into another crystal's structure, and relaxing or resizing it with learned potentials"}, "ground_state": {"method": "r²SCAN", "program": "dft", "energy_above_hull_meV_per_atom": 96, "magnetic_order": "none"}, "notes_on_the_results": {"notes": ["By Löwdin's projections, Nb's d orbitals hold 3.45 electrons, and dxy + dx²−y² − (dxz + dyz)/2 − dz² is +0.20, with z along the axis of Vzz. These counts move charge from anions to cations, so they compare only between sites with like neighbours, and to about 0.03 electron. A positive imbalance makes Vzz more positive, but uneven p orbitals, which aren't counted, often outweigh it.", "The remaining notes are on the crystal's structure and ground state.", "The crystal lies 96 meV per atom above another structure of this formula, one from the Materials Project in space group C2/c too but with its atoms arranged differently."]}, "run_times": {"this_property": ["r²SCAN single point with electric field gradients (12 atoms, 180 k-points): 9 s on 4 vCPUs (AMD EPYC).", "r²SCAN single point (12 atoms, 180 k-points): 13 s on 4 vCPUs (AMD EPYC).", "Together these used 88 vCPU-seconds."]}}